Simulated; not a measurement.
{"material": "amorphous Si₅₄Na₃₀Zr₁₆ oxide", "nominal_atomic_percent": {"Na": 11.76, "O": 60.78, "Si": 21.18, "Zr": 6.27}, "how_its_cells_were_made": "The learned potential PET-MAD-S 1.6 cooled 6 melts of about 101 atoms (starting temperature 3500 to 4200 K) at 76 to 92 K/ps, with its pressure corrected to DFT's, to 45% of their starting temperature, and then to 300 K in a few ps. VASP, in r²SCAN+rVV10 without spin, then relaxed each glass's atoms and volume at 0 K. Springs kept the hot anions from pairing. So fast a quench leaves more disorder than a real glass has, and the composition may really crystallise or unmix.", "cell": "Number 2 of 6. One cell's values scatter about the glass's.", "atoms_in_the_cell": {"Na": 12, "O": 60, "Si": 21, "Zr": 6}, "structure": {"method": "A learned potential's quench, last relaxed in r²SCAN+rVV10 by our DFT code.", "cubic_cell_side_angstrom": 11.232, "positions_angstrom": {"Na": [[9.74, 4.08, 2.22], [8.67, 3.82, 7.54], [3.46, 1.98, 9.62], [2.04, 7.9, 8.62], [1.43, 7.92, 5.26], [0.18, 4.67, 4.7], [0.24, 0.78, 6.14], [9.18, 7.51, 2.93], [6.66, 0.35, 8.56], [3.78, 8.55, 2.11], [4.93, 1.92, 6.69], [0.34, 9.69, 2.55]], "O": [[3.23, 4.47, 0.05], [8.93, 5.41, 3.83], [10.57, 0.41, 10.32], [7.99, 6.38, 10.71], [0.87, 6.38, 7.31], [1.28, 6.53, 10.25], [10.17, 8.09, 7.43], [9.34, 2.04, 1.19], [2.89, 6.59, 2.85], [1.53, 0.92, 4.27], [0.68, 0.67, 1.83], [1.38, 1.46, 8.16], [2.08, 0.47, 10.76], [1.89, 4.01, 8.95], [10.2, 4.66, 11.07], [10.61, 10.62, 7.69], [4.75, 9.2, 7.95], [6.17, 0.51, 4.88], [8.11, 9.57, 7.01], [10.27, 7.3, 0.06], [5.66, 5.58, 0.23], [1.21, 3.62, 6.62], [9.05, 10.35, 0.83], [0.95, 5.4, 1.61], [9.87, 6.0, 8.9], [4.96, 5.55, 4.3], [0.69, 9.1, 10.12], [4.42, 0.52, 8.34], [5.72, 7.49, 9.67], [4.91, 10.18, 3.19], [9.01, 9.56, 9.46], [3.82, 6.71, 7.89], [2.45, 5.76, 5.24], [8.01, 3.5, 10.03], [2.25, 9.41, 3.69], [4.4, 1.7, 3.43], [10.2, 0.41, 3.65], [10.57, 3.03, 8.61], [2.31, 9.99, 8.05], [3.69, 10.78, 6.02], [8.18, 0.81, 10.13], [7.63, 10.18, 3.25], [6.41, 7.44, 7.17], [11.21, 2.91, 3.38], [7.12, 5.14, 5.87], [0.24, 7.21, 3.48], [0.66, 2.65, 11.22], [2.76, 2.09, 1.47], [6.19, 9.17, 5.25], [1.34, 8.0, 1.22], [6.01, 3.12, 4.83], [4.47, 4.32, 6.55], [4.97, 3.53, 1.72], [6.62, 2.61, 7.96], [9.68, 5.64, 6.38], [6.38, 5.1, 8.96], [7.09, 1.72, 2.75], [3.01, 3.98, 3.41], [8.21, 7.5, 5.28], [5.33, 3.17, 10.33]], "Si": [[0.58, 7.78, 11.0], [1.5, 1.43, 0.66], [1.28, 6.78, 2.37], [5.13, 7.65, 8.15], [9.56, 6.04, 10.5], [6.48, 6.16, 10.19], [9.15, 10.81, 10.52], [3.37, 5.47, 3.95], [10.51, 6.51, 7.51], [7.24, 8.43, 6.2], [8.46, 5.88, 5.25], [5.65, 4.58, 5.45], [0.28, 1.38, 3.31], [9.5, 9.49, 7.9], [6.01, 1.81, 3.9], [6.27, 10.28, 4.07], [6.58, 3.47, 9.27], [3.72, 2.86, 2.49], [4.8, 4.21, 0.26], [0.87, 3.0, 8.09], [3.8, 10.49, 7.63]], "Zr": [[8.68, 0.5, 2.3], [1.27, 4.64, 11.02], [2.63, 5.12, 7.15], [3.19, 10.95, 4.16], [0.94, 10.96, 9.19], [9.62, 2.43, 10.51]]}}, "density": {"method": "The volume that VASP's r²SCAN+rVV10 gave after the learned potential's quench.", "known_error": "It was 4% from the measured density (root mean square) in 45 oxide glasses and dense films.", "g_per_cm3": 2.78}, "thermal_conductivity": {"method": "Calculated by the harmonic theory of Allen and Feldman, in r²SCAN+rVV10 without spin, by our plane-wave PAW DFT code. That relaxed the cell's atoms again at its volume, to 0.003 eV/Å, and found its force constants by perturbation theory, at 500 eV and Γ. They were interpolated to 4×4×4 wavevectors, with the long-ranged forces of the Born charges. A mode's diffusivity sums its couplings to the others by the heat flux, and we gave that sum's delta function a Gaussian's standard deviation of 1.2 meV, which is four spacings of the lower half of the modes. The modes have Bose–Einstein statistics, and the structure is frozen at every temperature. Anharmonicity, the long free paths of sound waves, any electrons' heat and a film's interfaces are left out.", "known_error": "It usually reads low, and it failed its check on films. For about 55 bulk oxide glasses at room temperature, it gave a median 0.8 of the measured value, and 0.65 to 1.1 for eight in ten. About a quarter of those were measured as diffusivities, which we multiplied by our own heat capacities. For 19 oxide and nitride films the median was 0.8 too, but that range was 0.5 to 1.6, and it predicted the changes between one laboratory's films no better than assuming none. In–Zn and In–Ga–Zn oxides read 0.45 to 0.75, and no oxide of Hf or Zr could be checked. Other temperatures are nearly unchecked, and the cold values can be much lower still, as Si₃N₄'s was at 100 K.", "at_300_k_w_per_m_k": 0.713, "along_x_y_and_z_at_300_k_w_per_m_k": [0.804, 0.714, 0.621], "by_temperature_w_per_m_k": {"100 K": 0.402, "150 K": 0.531, "200 K": 0.613, "250 K": 0.67, "300 K": 0.713, "400 K": 0.772, "500 K": 0.809, "600 K": 0.834}}, "dielectric_response": {"method": "Perturbation theory in r²SCAN+rVV10 by our DFT code, on a shifted 2×2×2 mesh, with the ions' part from the harmonic modes at Γ. One soft mode can dominate that part in a cell.", "known_error": "These weren't themselves checked against measurements. In 356 oxide cells both constants were a median 2% above those of a method in VASP, whose static constant erred by about 25% against measured oxides. That one was 1.6 to 1.8 times too high for five of nine films with much La or Zr, and only 0.4 to 0.6 of the four highest measured constants, those of Nb₂O₅, SrTa₂O₆, LaLuO₃ and a bismuth borate.", "electronic_dielectric_constant": 2.5, "static_dielectric_constant": 6.79, "mean_born_charges_e": {"Na": 1.08, "O": -1.79, "Si": 3.21, "Zr": 4.5}}, "run_times": ["r²SCAN+rVV10 relaxation, perturbation theory with a field and Allen–Feldman sums in our DFT code (99 atoms): 500 s on 16 vCPUs (AMD EPYC)."]}